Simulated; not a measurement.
{"formula": "CsRbAuSb", "space_group": "P2_1/m", "property": "electric field gradients and quadrupole couplings", "method": {"name": "r²SCAN+rVV10", "program": "dft", "known_error": "These runs use's own PAW data, which differ from the ground state's."}, "notes": ["The gradients are for atoms at rest. Vzz is the tensor's principal value of largest size. A coupling is the size of eQVzz/h, for the isotope's tabulated quadrupole moment Q (Stone, IAEA, INDC(NDS)-0833, 2021).", "Spin–orbit coupling is left out, which can move the gradients at and beside Au and Sb. In our tests it moved some heavy elements' by next to nothing, and Bi's in Bi₂Se₃ by over half.", "The remaining notes are on the crystal's structure and ground state.", "Without spin–orbit coupling, a narrow gap in r²SCAN+rVV10 of a compound of Sb, Te, Hg or Tl can be too wide as well as too narrow."], "values": {"sites": {"Cs": {"Vzz_1e21_V_per_m2": -6.15, "asymmetry": 0.69, "isotope": "133Cs", "quadrupole_coupling_size_MHz": 0.51, "highest_NQR_line_MHz": 0.104}, "Rb": {"Vzz_1e21_V_per_m2": 0.52, "asymmetry": 0.54, "isotope": "87Rb", "quadrupole_coupling_size_MHz": 1.68, "highest_NQR_line_MHz": 0.878}, "Au": {"Vzz_1e21_V_per_m2": -51.9, "asymmetry": 0.13, "Vzz_axis": "towards a neighbouring Sb", "isotope": "197Au", "quadrupole_coupling_size_MHz": 686, "highest_NQR_line_MHz": 344}, "Sb": {"Vzz_1e21_V_per_m2": -13.9, "asymmetry": 0.25, "isotope": "121Sb", "quadrupole_coupling_size_MHz": 183, "highest_NQR_line_MHz": 54.2}}}, "structure": {"cell": {"a": 6.425, "b": 6.957, "c": 7.38, "beta": 110.24}, "sites": [["Cs", "2e", 0.4629, 0.25, 0.8553], ["Rb", "2e", 0.8152, 0.25, 0.5404], ["Au", "2a", 0, 0, 0], ["Sb", "2e", 0.2109, 0.25, 0.2726]], "relaxed_in": "r²SCAN+rVV10", "starting_structure": "a calculated one from the Open Quantum Materials Database"}, "ground_state": {"method": "r²SCAN+rVV10", "program": "dft", "energy_above_hull_meV_per_atom": 0, "magnetic_order": "none"}, "notes_on_the_results": {"notes": ["Among the atoms of Au, Vzz lies along 2 different directions.", "By Löwdin's projections in the DFT code, Au's d orbitals hold 9.74 electrons, and dxy + dx²−y² − (dxz + dyz)/2 − dz² is +0.13, with z along the axis of Vzz. These counts move charge from anions to cations, so they compare only between sites with like neighbours, and to about 0.03 electron. A positive imbalance makes Vzz more positive, but uneven p orbitals, which aren't counted, often outweigh it.", "The gradient at Au is less sure than the known error says. Those of linear gold(I) were 11 to 38% too small, and those of square-planar gold(III) up to 1.9 mm/s off, most of all where the measured one is near zero."]}, "run_times": {"this_property": ["r²SCAN+rVV10 single point with electric field gradients (8 atoms, 120 k-points): 29 s on 4 vCPUs (Intel Xeon).", "r²SCAN+rVV10 single point (8 atoms, 120 k-points): 34 s on 4 vCPUs (Intel Xeon).", "Together these used 4.2 vCPU-minutes."]}}